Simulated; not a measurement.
{"formula": "TiB", "space_group": "Pnma", "property": "relaxed structure and ground state", "method": {"name": "HSEsol", "program": "dft", "in_general": "The crystal is relaxed with density functional theory in a plane-wave PAW code, using HSEsol, a hybrid of PBEsol with a quarter of exact exchange at short range, with spin. DFT starts from a learned potential's guess (PET-MAD or PET-OMat) where that lies near the starting structure, and from the starting structure too where the guess goes far. A few collinear magnetic orders are tried wherever a moment survives, and the relaxation keeps the starting symmetry unless such an order lowers it. All this is at 0 K, for perfectly ordered crystals, without zero-point energy, spin–orbit coupling, a Hubbard U or long-range dispersion forces. Here r²SCAN relaxes each crystal first and searches its magnetic orders. HSEsol then relaxes it again on a coarser k-mesh, and its energy is corrected to the usual mesh by the change that r²SCAN shows between the two. In HSE06, where we tested it, that leaves an error of about 2 meV per atom in an insulator, and up to 20 in a metal. Where both functionals give a crystal no moments and a gap of over 0.15 eV, and r²SCAN shows that the coarser mesh displaces its structure, that is corrected in the same way.", "caveats": ["HSEsol keeps HSE06's screening length, which HSE06's authors chose partly by its agreement with 13 solids' measured band gaps."]}, "notes": ["HSEsol began from r²SCAN's result, and ran on a coarser k-mesh. Its energy is corrected to the usual mesh by the change that r²SCAN shows between the two, which in a metal leaves it uncertain by 5 to 20 meV per atom."], "structure": {"cell": {"a": 6.038, "b": 3.019, "c": 4.51}, "sites": [["Ti", "4c", 0.177, 0.25, 0.1234], ["B", "4c", 0.0302, 0.25, 0.6014]], "relaxed_in": "HSEsol", "starting_structure": "a measured one from the Crystallography Open Database", "before_relaxation": {"space_group": "Pnma", "cell": {"a": 6.12, "b": 3.06, "c": 4.56}, "sites": [["Ti", "4c", 0.177, 0.25, 0.123], ["B", "4c", 0.029, 0.25, 0.603]]}}, "values": {"volume_Å3_per_atom": 10.28, "density_g_per_cm3": 4.74, "formation_energy_eV_per_atom": -0.958, "band_gap_eV": 0.0, "magnetic_order": "none"}, "measured": ["Measured at an unlisted temperature: a = 6.120 Å, b = 3.060 Å and c = 4.560 Å (Wyckoff, Crystal Structures, volume 1, 1963; COD 9008946). The relaxed volume is 3.7% smaller. In the measured cell, the relaxed fractional coordinates put every atom within 0.01 Å of its measured place."], "notes_on_the_results": {"notes": ["Relaxed TiB: space group Pnma, 8 atoms in the primitive cell, 10.28 Å³ per atom, 4.74 g/cm³", "Neighbours: Ti has 7 B at 2.32 to 2.52 Å and 10 Ti at 2.84 to 3.23 Å. B has 2 B at 1.80 Å (114° apart) and 7 Ti at 2.32 to 2.52 Å.", "Formation energy: −0.958 eV per atom, from ω-Ti (space group P6/mmm, ferrimagnetic in the lowest state that our search found in HSEsol, unlike the real metal; HSEsol puts this form 27 meV per atom lower than hcp Ti) and α-rhombohedral B (space group R-3m).", "Magnetism: no moments. No lower state with moments came from a search in r²SCAN, or from a start with high spins in HSEsol.", "r²SCAN had relaxed the crystal to 10.59 Å³ per atom.", "Band gap (HSEsol): none, so it is a metal."]}, "run_times": {"this_calculation": ["r²SCAN single point, 7 runs (8 atoms): from 3 s (128 k-points) to 7 s (1,008 k-points) on 4 vCPUs (AMD EPYC), summing to 38 s.", "r²SCAN relaxation (8 atoms, 432 k-points, 7 steps): 5 s on 16 vCPUs (AMD EPYC).", "HSEsol single point, 3 runs (8 atoms, 128 k-points): from 47 s to 1.9 min (spin-polarised) on 16 vCPUs, summing to 4.0 min.", "HSEsol relaxation (8 atoms, 128 k-points, 7 steps): 1.7 min on 16 vCPUs (AMD EPYC).", "Together these used 95 vCPU-minutes."]}}